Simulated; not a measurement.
{"formula": "U2PS", "space_group": "R-3m", "property": "electric field gradients and quadrupole couplings", "method": {"name": "r²SCAN", "program": "dft", "known_error": "In our tests on 74 crystals, none a known magnet or with a U, 83 quadrupole couplings lay typically 10% from the measured ones, but small ones can be far off, and in four salts with nearly degenerate d orbitals Fe's Mössbauer splittings were mostly 1.6 to 3 times too large."}, "notes": ["The gradients are for atoms at rest. Vzz is the tensor's principal value of largest size. A coupling is the size of eQVzz/h, for the isotope's tabulated quadrupole moment Q (Stone, IAEA, INDC(NDS)-0833, 2021).", "Spin–orbit coupling is left out, which can move the gradients at and beside U. In our tests it moved some heavy elements' by next to nothing, and Bi's in Bi₂Se₃ by over half.", "The gradients are those of the magnetic state, whose order, uneven filling of the orbitals or slight distortion can give a site a gradient or an asymmetry that the structure's symmetry forbids. Where it makes a site's atoms differ, the largest is given. An NQR line leaves out the hyperfine field of that order, which would split it.", "The remaining notes are on the crystal's structure and ground state.", "A partly filled 5f shell has several states in r²SCAN, and a calculation can end in one that is up to 0.1 eV per atom above the lowest, with another gap and another ranking of the magnetic orders. In our tests, r²SCAN's volumes for metals with moments on uranium ran from 4% too small to 7% too large.", "DFT can miss strong correlation in the 5f bands of uranium, so the real states at the Fermi level may be quite different.", "r²SCAN can give a metal moments that are too large, or that the real one lacks, and can choose the wrong order."], "caution": "Some of these results are doubtful; see the notes after them.", "values": {"sites": {"U": {"Vzz_1e21_V_per_m2": null}, "P": {"Vzz_1e21_V_per_m2": 1.12, "asymmetry": 0.0}, "S": {"Vzz_1e21_V_per_m2": 0.04}}}, "structure": {"cell": {"a": 4.095, "c": 18.584}, "sites": [["U", "6c", 0, 0, 0.2503], ["P", "3a", 0, 0, 0], ["S", "3b", 0, 0, 0.5]], "relaxed_in": "r²SCAN", "starting_structure": "a calculated one from the Alexandria database"}, "ground_state": {"method": "r²SCAN", "program": "dft", "energy_above_hull_meV_per_atom": 0, "magnetic_order": "ferromagnetic"}, "notes_on_the_results": {"notes": ["In 10²¹ V/m², Vzz comes out as −0.74 (asymmetry 0.00) at U. That isn't given as a value, since the f shell may be partly filled, and this calculation can't be relied on for which of its orbitals are filled.", "By Löwdin's projections, S's p orbital along the axis of Vzz holds 1.46 electrons, and the two across it 1.46 each on average. These counts move charge from anions to cations, so they compare only between sites with like neighbours, and to about 0.03 electron. In our tests an imbalance of under 0.2 electron followed the gradient poorly.", "At P, a coarser mesh of k-points may change the gradient by up to a quarter, or by 0.04 × 10²¹ V/m² where it is small.", "At S the asymmetry comes out as 0.00, with Vzz along c, and 33S's coupling and highest NQR line as 0.061 and 0.031 MHz. Only Vzz is given as a value, and it shows only that the gradient is near zero, since in a metal so small a one may be mostly the k-mesh's noise.", "The remaining notes are on the crystal's structure and ground state.", "The ground state's moments on uranium are the spins alone, without the orbital moments that spin–orbit coupling brings. The real moments on uranium, and their order, may be quite different, and in many such metals they vanish."]}, "run_times": {"this_property": ["r²SCAN single point with electric field gradients, 2 runs (4 atoms, spin-polarised): 92 s (5,324 k-points) and 3.2 min (12,544 k-points) on 16 vCPUs (Intel Xeon).", "r²SCAN single point (4 atoms, 3,136 k-points, spin-polarised): 39 s on 16 vCPUs (Intel Xeon).", "Together these used 86 vCPU-minutes."]}}